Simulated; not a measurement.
{"formula": "Rh4Sn3Bi", "space_group": "Pm", "property": "electric field gradients and quadrupole couplings", "method": {"name": "r²SCAN", "program": "dft", "known_error": "In our tests on 74 crystals, 83 quadrupole couplings of various elements lay typically 10% from the measured ones, and within 25% four times in five, though small ones can be far off."}, "notes": ["The gradients are for atoms at rest. Vzz is the tensor's principal value of largest size. A coupling is the size of eQVzz/h, for the isotope's tabulated quadrupole moment Q (Stone, IAEA, INDC(NDS)-0833, 2021, and for Bi arXiv:2503.19488). A site's number counts its element's sites in the structure's order. The gradients are calculated with harder PAW data than usual, which can change the gradients at elements other than Bi by about a tenth.", "Spin–orbit coupling is left out, which can move the gradients at and beside Sn and Bi. In our tests it moved some heavy elements' by next to nothing, and Bi's in Bi₂Se₃ by over half."], "values": {"sites": {"Rh1": {"Vzz_1e21_V_per_m2": -5.83, "asymmetry": 0.8}, "Rh2": {"Vzz_1e21_V_per_m2": -6.65, "asymmetry": 0.57}, "Rh3": {"Vzz_1e21_V_per_m2": -6.74, "asymmetry": 0.24}, "Rh4": {"Vzz_1e21_V_per_m2": -6.29, "asymmetry": 0.31}, "Sn1": {"Vzz_1e21_V_per_m2": 10.0, "asymmetry": 0.16}, "Sn2": {"Vzz_1e21_V_per_m2": 8.02, "asymmetry": 0.32}, "Sn3": {"Vzz_1e21_V_per_m2": 7.67, "asymmetry": 0.24}, "Bi": {"Vzz_1e21_V_per_m2": 20.3, "asymmetry": 0.48, "Vzz_axis": "at 81° to its shortest bond (to Rh)", "isotope": "209Bi", "quadrupole_coupling_size_MHz": 207, "highest_NQR_line_MHz": 33.8}}}, "structure": {"cell": {"a": 5.819, "b": 3.963, "c": 6.655, "beta": 90.11}, "sites": [["Rh", "1a", 0, 0, 0], ["Rh", "1a", 0.492, 0, 0.9294], ["Rh", "1b", 0.0092, 0.5, 0.44], ["Rh", "1b", 0.5071, 0.5, 0.507], ["Sn", "1a", 0.2885, 0, 0.3121], ["Sn", "1a", 0.794, 0, 0.6311], ["Sn", "1b", 0.2087, 0.5, 0.8051], ["Bi", "1b", 0.709, 0.5, 0.1316]], "relaxed_in": "r²SCAN", "starting_structure": "a guess, made by putting other elements into another crystal's structure, and relaxing or resizing it with learned potentials"}, "ground_state": {"method": "r²SCAN", "program": "dft", "energy_above_hull_meV_per_atom": 2, "magnetic_order": "none"}, "notes_on_the_results": {"notes": ["By Löwdin's projections, Bi's p orbital along the axis of Vzz holds 0.98 electrons, and the two across it 1.04 each on average. These counts move charge from anions to cations, so they compare only between sites with like neighbours, and to about 0.03 electron. In our tests an imbalance of under 0.2 electron followed the gradient poorly.", "At Rh1, Rh2, Rh3, Rh4, Sn1, Sn2 and Sn3, a coarser mesh of k-points may change the gradient by up to a quarter, or by 0.04 × 10²¹ V/m² where it is small."]}, "run_times": {"this_property": ["r²SCAN single point with electric field gradients, 2 runs (8 atoms, 800 eV cutoff): 81 s (1,210 k-points) and 2.5 min (2,520 k-points) on 16 vCPUs (AMD EPYC).", "r²SCAN single point (8 atoms, 540 k-points): 25 s on 16 vCPUs (AMD EPYC).", "Together these used 69 vCPU-minutes."]}}